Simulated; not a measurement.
{"formula": "Ti10ZnSb5", "space_group": "I422", "property": "electric field gradients and quadrupole couplings", "method": {"name": "r²SCAN", "program": "dft", "known_error": "In our tests on 74 crystals, 83 quadrupole couplings of various elements lay typically 10% from the measured ones, and within 25% four times in five, though small ones can be far off."}, "notes": ["The gradients are for atoms at rest. Vzz is the tensor's principal value of largest size. A coupling is the size of eQVzz/h, for the isotope's tabulated quadrupole moment Q (Stone, IAEA, INDC(NDS)-0833, 2021). A site's number counts its element's sites in the structure's order.", "Spin–orbit coupling is left out, which can move the gradients at and beside Sb. In our tests it moved some heavy elements' by next to nothing, and Bi's in Bi₂Se₃ by over half."], "caution": "Some of these results are doubtful; see the notes after them.", "values": {"sites": {"Ti1": {"Vzz_1e21_V_per_m2": -2.87, "asymmetry": 0.21, "isotope": "49Ti", "quadrupole_coupling_size_MHz": 17.1, "highest_NQR_line_MHz": 3.66}, "Ti2": {"Vzz_1e21_V_per_m2": -1.8, "asymmetry": 0.23, "isotope": "49Ti", "quadrupole_coupling_size_MHz": 10.8, "highest_NQR_line_MHz": 2.3}, "Zn": {"Vzz_1e21_V_per_m2": 4.98, "asymmetry": 0.0, "isotope": "67Zn", "quadrupole_coupling_size_MHz": 14.7, "highest_NQR_line_MHz": 4.4}, "Sb1": {"Vzz_1e21_V_per_m2": 7.73, "asymmetry": 0.0, "Vzz_axis": "along c (towards a neighbouring Zn)", "isotope": "121Sb", "quadrupole_coupling_size_MHz": 102, "highest_NQR_line_MHz": 30.5}, "Sb2": {"Vzz_1e21_V_per_m2": 13.0, "asymmetry": 0.64, "Vzz_axis": "at 62° to its shortest bond (to Ti)", "isotope": "121Sb", "quadrupole_coupling_size_MHz": 170, "highest_NQR_line_MHz": 47.9}}}, "structure": {"cell": {"a": 10.473, "c": 5.26}, "sites": [["Ti", "4c", 0, 0.5, 0], ["Ti", "16k", 0.076, 0.2223, 0.2425], ["Zn", "2a", 0, 0, 0], ["Sb", "2b", 0, 0, 0.5], ["Sb", "8j", 0.1635, 0.6635, 0.25]], "relaxed_in": "r²SCAN", "starting_structure": "a guess, made by putting other elements into another crystal's structure, and relaxing or resizing it with learned potentials"}, "ground_state": {"method": "r²SCAN", "program": "dft", "energy_above_hull_meV_per_atom": 0, "magnetic_order": "none"}, "notes_on_the_results": {"notes": ["By Löwdin's projections, Sb1's p orbital along the axis of Vzz holds 1.34 electrons, and the two across it 1.34 each on average; Sb2's p orbital along the axis of Vzz holds 1.26 electrons, and the two across it 1.31 each on average. These counts move charge from anions to cations, so they compare only between sites with like neighbours, and to about 0.03 electron. In our tests an imbalance of under 0.2 electron followed the gradient poorly.", "At Ti1, Ti2 and Zn, a coarser mesh of k-points may change the gradient by up to a quarter, or by 0.04 × 10²¹ V/m² where it is small."]}, "run_times": {"this_property": ["r²SCAN single point with electric field gradients (16 atoms, 648 k-points): 29 s on 16 vCPUs (AMD EPYC).", "r²SCAN single point with electric field gradients (16 atoms, 320 k-points): 68 s on 4 vCPUs (Intel Xeon).", "r²SCAN single point (16 atoms, 320 k-points): 1.7 min on 4 vCPUs (Intel Xeon).", "Together these used 19 vCPU-minutes."]}}